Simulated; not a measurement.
{"formula": "Fe21O23", "space_group": "P1", "property": "band gap", "method": {"name": "HSE06, without phonons or spin–orbit coupling", "program": "dft", "known_error": "In our tests on 44 magnetic insulators of 3d metals, HSE06 missed the measured gap, mostly an edge of absorption, by 0.7 eV on average, and was usually too wide."}, "notes": ["Those differ slightly, which adds to the error of any difference between the runs, and can by itself fail a check.", "The remaining notes are on the crystal's structure and ground state.", "r²SCAN+U can choose the wrong magnetic order, or give one to a crystal that really has none."], "caution": "The crystal's structure or ground state is in some doubt; see the notes after the results.", "values": {"band_gap_eV": 1.71, "gap_type": null, "least_direct_gap_eV": null, "sizes_of_the_largest_moments_within_atomic_spheres_μB": {"Fe": 3.98, "O": 0.19}}, "structure": {"cell": {"a": 6.864, "b": 8.032, "c": 9.658, "alpha": 82.28, "beta": 73.12, "gamma": 64.49}, "sites": [["Fe", "1a", 0, 0, 0], ["Fe", "1a", 0.0155, 0.4384, 0.3542], ["Fe", "1a", 0.0649, 0.8788, 0.7088], ["Fe", "1a", 0.1023, 0.313, 0.0538], ["Fe", "1a", 0.1659, 0.7366, 0.4001], ["Fe", "1a", 0.2531, 0.614, 0.0988], ["Fe", "1a", 0.2871, 0.0572, 0.4436], ["Fe", "1a", 0.3349, 0.4763, 0.7893], ["Fe", "1a", 0.3858, 0.9031, 0.1414], ["Fe", "1a", 0.4134, 0.3567, 0.4825], ["Fe", "1a", 0.4573, 0.8024, 0.8232], ["Fe", "1a", 0.5124, 0.2205, 0.1805], ["Fe", "1a", 0.5509, 0.6487, 0.521], ["Fe", "1a", 0.5763, 0.0978, 0.8763], ["Fe", "1a", 0.6688, 0.9648, 0.578], ["Fe", "1a", 0.7313, 0.3953, 0.9245], ["Fe", "1a", 0.7691, 0.8174, 0.2716], ["Fe", "1a", 0.8183, 0.2624, 0.6243], ["Fe", "1a", 0.8396, 0.7085, 0.9725], ["Fe", "1a", 0.8886, 0.1375, 0.3132], ["Fe", "1a", 0.9445, 0.5591, 0.6688], ["O", "1a", 0.0172, 0.4527, 0.8796], ["O", "1a", 0.085, 0.8549, 0.2008], ["O", "1a", 0.1092, 0.2974, 0.5459], ["O", "1a", 0.1572, 0.7469, 0.9077], ["O", "1a", 0.2003, 0.1783, 0.2454], ["O", "1a", 0.2334, 0.6046, 0.6063], ["O", "1a", 0.2999, 0.0546, 0.9607], ["O", "1a", 0.3192, 0.4707, 0.289], ["O", "1a", 0.3741, 0.8965, 0.6298], ["O", "1a", 0.3991, 0.3654, 0.9892], ["O", "1a", 0.4297, 0.8124, 0.343], ["O", "1a", 0.5364, 0.2215, 0.6631], ["O", "1a", 0.5328, 0.6556, 0.0098], ["O", "1a", 0.5761, 0.0904, 0.3814], ["O", "1a", 0.6566, 0.5164, 0.7178], ["O", "1a", 0.6848, 0.9564, 0.0852], ["O", "1a", 0.7312, 0.3934, 0.4371], ["O", "1a", 0.775, 0.8331, 0.7667], ["O", "1a", 0.8426, 0.2391, 0.1129], ["O", "1a", 0.8566, 0.7159, 0.4622], ["O", "1a", 0.8591, 0.146, 0.8178], ["O", "1a", 0.9768, 0.5602, 0.1512], ["O", "1a", 0.9888, 0.02, 0.5041]], "relaxed_in": "r²SCAN+U (U = 2.5 eV on Fe)", "starting_structure": "a calculated one from the Materials Project"}, "ground_state": {"method": "r²SCAN+U", "program": "dft", "energy_above_hull_meV_per_atom": 42, "band_gap_eV": 1.21, "magnetic_order": "antiferromagnetic"}, "notes_on_the_results": {"notes": ["Whether the gap is direct is left open, since the calculated cell, of 88 atoms, is nearly 46 copies of a smaller one, whose bands it folds together.", "The remaining notes are on the crystal's structure and ground state.", "The lowest calculated mixture of competing phases rests on the fitted energy of Fe, with which that metal's compounds are usually off by 0.1 eV for each of its atoms, and seldom by over 0.3. Alloys and other metal-rich compounds of Fe are left out in r²SCAN+U, and one of them might lower the mixture."]}, "run_times": {"this_property": ["HSE06 single point with band energies (88 atoms, 6 k-points, bands at 3 k-points, spin-polarised): 9.8 min on 32 vCPUs (AMD EPYC).", "PBEsol+U single point (88 atoms, 6 k-points, spin-polarised): 4.9 min on 4 vCPUs (Intel Xeon 6975P-C).", "PBEsol+U search for the lowest filling of the orbitals, with its SCF unconverged (88 atoms, 6 k-points, spin-polarised, light settings): 7.0 min on 16 vCPUs (AMD EPYC).", "HSE06 single point with band energies (88 atoms, 6 k-points, bands at 3 k-points, spin-polarised): 63 min on 32 vCPUs (Intel Xeon).", "Together these used 41 vCPU-hours."]}}